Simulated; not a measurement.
{"formula": "Rb2Zn3(P2O7)2", "space_group": "P2_1", "property": "electric field gradients and quadrupole couplings", "method": {"name": "r²SCAN", "program": "dft", "known_error": "In our tests on 74 crystals, 83 quadrupole couplings of various elements lay typically 10% from the measured ones, and within 25% four times in five, though small ones can be far off."}, "notes": ["The gradients are for atoms at rest. Vzz is the tensor's principal value of largest size. A coupling is the size of eQVzz/h, for the isotope's tabulated quadrupole moment Q (Stone, IAEA, INDC(NDS)-0833, 2021). A site's number counts its element's sites in the structure's order.", "The remaining notes are on the crystal's structure and ground state.", "The gap in r²SCAN is typically 20 to 30% too narrow, by our tests."], "caution": "Some of these results are doubtful; see the notes after them.", "structure": {"cell": {"a": 7.206, "b": 7.232, "c": 13.242, "beta": 92.36}, "sites": [["Rb", "2a", 0.0531, 0, 0.082], ["Rb", "2a", 0.3886, 0.2571, 0.5919], ["Zn", "2a", 0.208, 0.6339, 0.2369], ["Zn", "2a", 0.2087, 0.7519, 0.5976], ["Zn", "2a", 0.4522, 0.6637, 0.8862], ["P", "2a", 0.1121, 0.9773, 0.3922], ["P", "2a", 0.1656, 0.9653, 0.8087], ["P", "2a", 0.3644, 0.2674, 0.3161], ["P", "2a", 0.4344, 0.2396, 0.8882], ["O", "2a", 0.0045, 0.0699, 0.8528], ["O", "2a", 0.0859, 0.5159, 0.5774], ["O", "2a", 0.1217, 0.864, 0.2969], ["O", "2a", 0.1255, 0.9192, 0.6985], ["O", "2a", 0.1867, 0.183, 0.3693], ["O", "2a", 0.2229, 0.8037, 0.8765], ["O", "2a", 0.2375, 0.9039, 0.4783], ["O", "2a", 0.3423, 0.101, 0.8045], ["O", "2a", 0.3382, 0.4231, 0.8671], ["O", "2a", 0.3441, 0.4755, 0.3315], ["O", "2a", 0.3502, 0.2128, 0.2055], ["O", "2a", 0.3609, 0.7415, 0.1333], ["O", "2a", 0.3928, 0.1606, 0.991], ["O", "2a", 0.469, 0.6854, 0.6257]], "relaxed_in": "r²SCAN", "starting_structure": "a measured one from the Crystallography Open Database"}, "values": {"sites": {"Rb1": {"Vzz_1e21_V_per_m2": 3.66, "asymmetry": 0.93, "isotope": "87Rb", "quadrupole_coupling_size_MHz": 11.8, "highest_NQR_line_MHz": 6.7}, "Rb2": {"Vzz_1e21_V_per_m2": -3.54, "asymmetry": 0.69, "isotope": "87Rb", "quadrupole_coupling_size_MHz": 11.4, "highest_NQR_line_MHz": 6.15}, "Zn1": {"Vzz_1e21_V_per_m2": -3.12, "asymmetry": 0.07, "Vzz_axis": "towards a neighbouring O", "isotope": "67Zn", "quadrupole_coupling_size_MHz": 9.21, "highest_NQR_line_MHz": 2.76}, "Zn2": {"Vzz_1e21_V_per_m2": 2.46, "asymmetry": 0.93, "Vzz_axis": "at 78° to its shortest bond (to O)", "isotope": "67Zn", "quadrupole_coupling_size_MHz": 7.25, "highest_NQR_line_MHz": 1.94}, "Zn3": {"Vzz_1e21_V_per_m2": -2.78, "asymmetry": 0.6, "Vzz_axis": "at 45° to its shortest bond (to O)", "isotope": "67Zn", "quadrupole_coupling_size_MHz": 8.21, "highest_NQR_line_MHz": 2.32}, "P1": {"Vzz_1e21_V_per_m2": 5.83, "asymmetry": 0.13}, "P2": {"Vzz_1e21_V_per_m2": 5.35, "asymmetry": 0.06}, "P3": {"Vzz_1e21_V_per_m2": 5.22, "asymmetry": 0.03}, "P4": {"Vzz_1e21_V_per_m2": 6.03, "asymmetry": 0.07}, "O1": {"Vzz_1e21_V_per_m2": 8.57, "asymmetry": 0.49, "isotope": "17O", "quadrupole_coupling_size_MHz": 5.3, "highest_NQR_line_MHz": 1.52}, "O2": {"Vzz_1e21_V_per_m2": 9.48, "asymmetry": 0.48, "isotope": "17O", "quadrupole_coupling_size_MHz": 5.87, "highest_NQR_line_MHz": 1.69}, "O3": {"Vzz_1e21_V_per_m2": 9.9, "asymmetry": 0.13, "isotope": "17O", "quadrupole_coupling_size_MHz": 6.13, "highest_NQR_line_MHz": 1.83}, "O4": {"Vzz_1e21_V_per_m2": 9.73, "asymmetry": 0.25, "isotope": "17O", "quadrupole_coupling_size_MHz": 6.02, "highest_NQR_line_MHz": 1.78}, "O5": {"Vzz_1e21_V_per_m2": 13.3, "asymmetry": 0.38, "isotope": "17O", "quadrupole_coupling_size_MHz": 8.26, "highest_NQR_line_MHz": 2.41}, "O6": {"Vzz_1e21_V_per_m2": 9.24, "asymmetry": 0.38, "isotope": "17O", "quadrupole_coupling_size_MHz": 5.72, "highest_NQR_line_MHz": 1.67}, "O7": {"Vzz_1e21_V_per_m2": 9.57, "asymmetry": 0.39, "isotope": "17O", "quadrupole_coupling_size_MHz": 5.92, "highest_NQR_line_MHz": 1.73}, "O8": {"Vzz_1e21_V_per_m2": 12.8, "asymmetry": 0.49, "isotope": "17O", "quadrupole_coupling_size_MHz": 7.92, "highest_NQR_line_MHz": 2.28}, "O9": {"Vzz_1e21_V_per_m2": 8.77, "asymmetry": 0.45, "isotope": "17O", "quadrupole_coupling_size_MHz": 5.43, "highest_NQR_line_MHz": 1.57}, "O10": {"Vzz_1e21_V_per_m2": 9.49, "asymmetry": 0.47, "isotope": "17O", "quadrupole_coupling_size_MHz": 5.87, "highest_NQR_line_MHz": 1.7}, "O11": {"Vzz_1e21_V_per_m2": 9.01, "asymmetry": 0.47, "isotope": "17O", "quadrupole_coupling_size_MHz": 5.58, "highest_NQR_line_MHz": 1.61}, "O12": {"Vzz_1e21_V_per_m2": 9.41, "asymmetry": 0.42, "isotope": "17O", "quadrupole_coupling_size_MHz": 5.82, "highest_NQR_line_MHz": 1.69}, "O13": {"Vzz_1e21_V_per_m2": 9.06, "asymmetry": 0.54, "isotope": "17O", "quadrupole_coupling_size_MHz": 5.61, "highest_NQR_line_MHz": 1.6}, "O14": {"Vzz_1e21_V_per_m2": 9.61, "asymmetry": 0.28, "isotope": "17O", "quadrupole_coupling_size_MHz": 5.95, "highest_NQR_line_MHz": 1.76}}}, "ground_state": {"method": "r²SCAN", "program": "dft", "energy_above_hull_meV_per_atom": 0, "magnetic_order": "none"}, "notes_on_the_results": {"notes": ["Where the asymmetry is near 1, Vzz's sign and axis say little."]}, "run_times": {"this_property": ["r²SCAN single point with electric field gradients (46 atoms, 60 k-points): 38 s on 16 vCPUs (AMD EPYC)."]}}